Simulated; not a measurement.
{"defect": "a vacancy of O", "passivant": "2 H", "place": "0.6 Å into the amorphous SiO₂ from interface 1, monoclinic HfO₂(001) under amorphous SiO₂", "stack": "monoclinic HfO₂(001) on amorphous SiO₂", "series": ["the passivants of one O vacancy (at O266, a vacancy of O) in a stack of monoclinic HfO₂(001) on amorphous SiO₂, by the passivant", "2 H at the O vacancy of amorphous SiO₂ in a stack of monoclinic HfO₂(001) on amorphous SiO₂, by its depth at interface 1, monoclinic HfO₂(001) under amorphous SiO₂"], "model": "The clean cell has 267 atoms and is 11.5 × 11.6 Å in the plane. It repeats 13 Å of monoclinic HfO₂ and 14 Å of amorphous SiO₂, with no vacuum. The periodic stack has 13 Å of monoclinic HfO₂(001), at its own lattice, and 14 Å of amorphous SiO₂, with two abrupt interfaces and no hydrogen. The glass was melted and quenched between the crystal's faces, with springs to keep the crystal whole, on the learned potential NEP89, and then annealed on the learned potential PET-MAD, while a restraint kept the layers from polarising along the normal. This one was chosen from 8 that r²SCAN relaxed, by their energies, gaps, built-in fields and odd coordinations. r²SCAN aged it by keeping whichever of 377 local disturbances lowered it, and relaxed its atoms and its period. It is one model of many possible local structures.", "method": "Plane-wave PAW DFT in our DFT code, with waves that fade out about a cutoff of 510 eV and end at 561, the one k-point (¼, ¼, ¼) and 0.01 eV of Gaussian smearing. The meta-GGA r²SCAN and the screened hybrid HSE06 each relaxed all the atoms, at a fixed lattice. The learned potential PET-MAD, which knows no charge, relaxed 40 starts of the bare defect and 54 with the passivant, and proposed their forms. Rough neutral single points, and then the relaxed states' orbitals, suggested which charges could be stable with the Fermi level between about -0.5 and 6.9 eV on HSE06's scale below. No charge past ±4 was tried, nor past ±2 in a cell that differs from the clean one only by an O atom or an added H. r²SCAN relaxed the likeliest forms, and any that were built by rule, with the charge +2, +1, 0, −1 or −2 when bare and +4, +3, +2, +1, 0, −1 or −2 with the passivant. In each charge that the bare defect or the passivated one held, it also relaxed any new form among the lowest two that another learned potential found from those forms and 32 or more distortions. For the bare and the passivated defect that search had two rounds, whose starts and forms are counted together, repeats included. The second had more and other distortions, and handed up to twice as many forms to r²SCAN. The search also started again from lower forms that other searches of this cell had reached. HSE06 relaxed the lowest of them, and further starts. Each charge's lowest state was then solved again with a free spin and a search for lower electronic states. A charge counts only if it stays at the defect, and its periodic images are removed by this study's own solution of Komsa and Pasquarello's model for layered dielectrics. The single points are only of the charges that HSE06 holds. So small a cell can't show a shallow level. A layer's band edges are calculated apart, in the same functional on a k-mesh, and lined up by the potential at its inner atoms. They are the bulk material's, and lack a thin layer's confinement, though a monolayer's are those of the lone sheet. A crystal's have r²SCAN's shift from spin–orbit coupling, which nothing else has, and a glass's lie in the tails of its bands. No energy has vibrations or temperature.", "known_errors": "Against 10 measured activation energies of H₂'s reaction with dangling bonds and of the H's loss, with zero-point terms, HSE06 was 0.35 eV off on average (16% of their size). That missed our marks, but beat predicting no change between like cases. The others' mean misses were: HISS 0.36 eV (17%), r²SCAN 0.39 eV (18%). At the Si and Ge of a channel, its barriers counted from H₂ in the gas were on average 0.33 eV too low (21%), and its energies to free an H atom 0.48 eV too high (18%). Some of the measured barriers count from H₂ dissolved in the oxide, which could move that first error by 0.1 eV (6%) either way. Those are all in Si, SiGe, SiC or SiO₂, and no other material's, passivant's or step's energy was checked. r²SCAN's anharmonic X–H stretches were on average 2.6% from 12 measured ones, some of them on free surfaces. That failed our check, as it did no better between like cases than predicting no change. Against 10 measured levels of dangling bonds at Si and SiC under SiO₂, HSE06 was 0.58 eV off on average (28% of the gap). That failed our check, as it did no better between like cases than predicting no change. On Si its +1/0 levels were on average 0.31 eV too low (28%), and its 0/−1 levels 0.13 eV too high (12%). On SiC those of a C adatom over a second-layer C, which may not be the measured centre, were 2.01 eV too high (62%). Against 46 measured levels of main-group defects in bulk crystals, placed in the middle of such stacks' channels, HSE06 gave a value for 43, and was 0.13 eV off on average (7% of the gap). That missed our marks, but beat predicting no change between like cases. Against 24 measured levels of transition metals placed likewise, HSE06 was 0.18 eV off on average (13% of the gap). That passed our check. Against 9 measured levels in insulators, which are less surely assigned, HSE06 gave a value for 7, and was 0.54 eV off on average (8% of the insulator's calculated gap), mostly too low. That missed our marks, but beat predicting no change between like cases. Against 36 measured valence offsets at insulators, HSE06 was 0.73 eV off on average (36% of their size), mostly too low. That missed our marks, but beat predicting no change between like cases. HSE06's isotropic hyperfine couplings were a median of 22% from 9 measured ones. That missed our marks, but beat predicting no change between like cases. This stack's HSE06 barrier for holes from monoclinic HfO₂ into amorphous SiO₂, as a mean over its interfaces, is 0.44 eV (43%) under the median of 2 laboratories' measurements. A 4×4 k-mesh moved r²SCAN's formation energies of seven defects by up to 0.03 eV (about 1%) in a stack on Si that is 12 Å wide, and a Si vacancy's by 0.18 eV (about 5%) in one of 11 Å. The search for forms had one round unless the method says two, and it can miss a lower one, above all in a glass. After one round, a harder search put some charge over 0.1 eV lower in r²SCAN in 18 of 70 random defects, by 0.55 eV on average (19% of those formation energies) and up to 1.3. After two, a third round did so in 8 of 50 others, by 0.47 eV on average (23% of those formation energies) and up to 1.0. A state with fewer than two unpaired electrons had our DFT code's light search for lower electronic states, and its standard one lowered none of 180 such states. In 139 defects, VASP's r²SCAN levels on the same structures differed by 0.02 eV on average (0.8% of the first layer's HSE06 gap). In 73 cases drawn at random, a wider search from another seed found a passivated form over 0.1 eV lower in r²SCAN for 21, by up to 3.44 eV (74% of its binding energy). In 69 cases, VASP's r²SCAN binding energy on the same structures differed by 0.03 eV on average (0.5%).", "notes": ["In HSE06's charge +4 the passivant has left the vacancy's neighbours, and bonds only to O133 and O145. That charge's energies and levels are those of the open vacancy with the passivant beside it.", "In HSE06's charge +3 the passivant has left the vacancy's neighbours, and bonds only to O133 and O145. That charge's energies and levels are those of the open vacancy with the passivant beside it.", "In HSE06's charge +2 the added atoms are a molecule, H₂, with no bond to the stack. So they don't passivate it, and their binding energy is that molecule's own bond, less the cost of its place there.", "In HSE06's charge +1 the added atoms are a molecule, H₂, with no bond to the stack. So they don't passivate it, and their binding energy is that molecule's own bond, less the cost of its place there.", "The lone interstitial: In HSE06's charge +1 it brings the new bond O207–H268. In HSE06's charge −1 it brings the new bond Si167–H268.", "Bare: In charge −1 the atoms ended in different forms in HSE06 and r²SCAN, so part of their difference is one of structure.", "Bare: The defect may have further levels in its own layer's wider gap, since a charge whose orbital lies in the bands of monoclinic HfO₂ can't be kept on it here.", "Bare: At a level outside the gap of monoclinic HfO₂, one of the two charges would in time give its carrier to those bands. It stays at the defect here, since this thin cell's gap is wider or its own atoms hold it.", "With the passivant: The defect may have further levels in its own layer's wider gap, since a charge whose orbital lies in the bands of monoclinic HfO₂ can't be kept on it here.", "The interstitial H that some binding energies count from isn't at the named place in every charge. In HSE06 its charge +1 lies 1.3 Å into the amorphous SiO₂."], "conventions": "Edges, levels and orbitals count from each functional's own valence edge of monoclinic HfO₂, where that layer comes nearest to the bare defect, though a lone interstitial inside that layer counts from the edge at its own place. A built-in field makes that edge vary with depth, which moves any energy that changes the charge. A binding energy is what it takes to remove the passivant, and a reaction energy is negative where passivation gives energy off. An energy at an edge or at mid-gap has the Fermi level there in monoclinic HfO₂, and each defect in its lowest held charge. Atoms keep their numbers in the clean stack, added ones follow those, and z runs across the layers. Each near atom is at its periodic image nearest the defect, so a bond may cross the cell's edge. An IAO charge is an atom's charge in our DFT code's intrinsic atomic orbitals.", "band_edges_eV": {"HSE06": {"monoclinic HfO₂": {"valence": 0.0, "conduction": 5.68}, "amorphous SiO₂": {"valence": -0.54, "conduction": 6.93}}, "HISS": {"monoclinic HfO₂": {"valence": 0.0, "conduction": 6.51}, "amorphous SiO₂": {"valence": -0.62, "conduction": 7.92}}, "TASK": {"monoclinic HfO₂": {"valence": 0.0, "conduction": 5.51}, "amorphous SiO₂": {"valence": -0.47, "conduction": 8.03}}, "r²SCAN": {"monoclinic HfO₂": {"valence": 0.0, "conduction": 4.58}, "amorphous SiO₂": {"valence": -0.45, "conduction": 5.92}}, "G₀W₀ from HSE06, in the bulk crystal, on HSE06's scale, with no like correction to the defect's levels": {"known_error": "G₀W₀'s edges aren't shown to be better than the hybrids'. It has no vertex terms or vibrations, its gap of Si is 1.41 eV, or 26% over the 1.12 measured at room temperature, and a start from r²SCAN made seven crystals' gaps 6 to 15% narrower.", "monoclinic HfO₂": {"valence": -0.84, "conduction": 5.76}}}, "binding_energy_eV": {"against 2 free H atoms": {"with both in charge +2": {"HSE06": 4.53, "HISS": 4.56, "r²SCAN": 4.73}, "with both in charge +1": {"HSE06": 4.51, "HISS": 4.54, "r²SCAN": 4.73}, "with both in charge 0": {"HSE06": 5.13, "HISS": 5.22, "r²SCAN": 5.21}, "with both in charge −1": {"HSE06": 5.22, "HISS": 5.19, "r²SCAN": 5.42}, "with both in charge −2": {"HSE06": 5.85, "HISS": 6.05, "r²SCAN": 5.93}, "at the valence edge": {"HSE06": 8.94, "HISS": 9.98, "r²SCAN": 7.49}, "at mid-gap": {"HSE06": 4.53, "HISS": 4.56, "r²SCAN": 4.73}, "at the conduction edge": {"HSE06": 5.58, "HISS": 5.66, "r²SCAN": 5.28}}, "against 2 separate atoms of interstitial H, as found at one place 3.2 Å into the amorphous SiO₂": {"at mid-gap, where HSE06 gives that the charge +1": {"HSE06": -1.78, "r²SCAN": -1.14}, "at the conduction edge, where HSE06 gives that the charge −1": {"HSE06": 1.14, "r²SCAN": 1.16}}}, "reaction_energy_at_mid-gap_eV": {"exchanging atoms with H₂ molecules": {"HSE06": 0.0, "HISS": -0.04, "r²SCAN": -0.06}}, "effect on the gap of monoclinic HfO₂": {"bare, it has a deep level in the gap; with the passivant, it has a deep level in the gap, but in charge +4 the passivant has left the vacancy": ["HSE06", "HISS", "TASK", "r²SCAN"]}, "lowest_held_charges_as_the_Fermi_level_rises_through_that_gap": {"bare": {"HSE06": ["+2", "0", "−1"], "HISS": ["+2", "0", "−1"], "TASK": ["+2", "0", "−1"], "r²SCAN": ["+2", "0"]}, "passivated": {"HSE06": ["+4", "+2", "0", "−2"], "HISS": ["+4", "+2", "0", "−2"], "TASK": ["+4", "+2", "0", "−2"], "r²SCAN": ["+4", "+2", "0", "−1", "−2"]}}, "charge_transition_levels_eV": {"bare": {"+2/+1, which are never the lowest together in HSE06": {"HSE06": 4.87, "HISS": 5.56, "TASK": 4.56, "r²SCAN": 4.06}, "+2/0": {"HSE06": 4.13, "HISS": 4.78, "TASK": 3.74, "r²SCAN": 3.35}, "+1/0, which are never the lowest together in HSE06": {"HSE06": 3.39, "HISS": 4.01, "TASK": 2.92, "r²SCAN": 2.63}, "0/−1": {"HSE06": 5.54, "HISS": 6.17, "TASK": 4.99, "r²SCAN": 4.74}, "−1/−2": {"HSE06": 5.95, "HISS": 6.9, "TASK": 5.88, "r²SCAN": 5.08}}, "passivated": {"+4/+3, which are never the lowest together in HSE06": {"HSE06": 4.1, "HISS": 4.71, "TASK": 3.79, "r²SCAN": 3.33}, "+4/+2": {"HSE06": 2.21, "HISS": 2.71, "TASK": 1.6, "r²SCAN": 1.38}, "+3/+2, which are never the lowest together in HSE06": {"HSE06": 0.31, "HISS": 0.71, "TASK": -0.59, "r²SCAN": -0.58}, "+2/+1, which are never the lowest together in HSE06": {"HSE06": 4.88, "HISS": 5.58, "TASK": 4.57, "r²SCAN": 4.07}, "+2/0": {"HSE06": 3.82, "HISS": 4.46, "TASK": 3.39, "r²SCAN": 3.11}, "+1/0, which are never the lowest together in HSE06": {"HSE06": 2.77, "HISS": 3.34, "TASK": 2.21, "r²SCAN": 2.15}, "0/−1, which are never the lowest together in HSE06": {"HSE06": 5.46, "HISS": 6.2, "TASK": 5.11, "r²SCAN": 4.53}, "0/−2": {"HSE06": 5.39, "HISS": 6.12, "TASK": 5.02, "r²SCAN": 4.55}, "−1/−2, which are never the lowest together in HSE06": {"HSE06": 5.32, "HISS": 6.04, "TASK": 4.93, "r²SCAN": 4.57}}}, "agreement_of_the_functionals": {"spread_of_the_binding_energy_at_mid-gap": "0.20 eV, or 4% of HSE06's binding energy", "all_give_the_reaction_with_the_elements_one_sign": true}, "bare_at_mid-gap_in_HSE06": [{"charge": "+2", "net_spin_moment_mu_B": 0, "atoms": [{"atom": "Si166", "bonds_angstrom": {"O265": 1.613, "O260": 1.622, "O245": 1.633, "O138": 1.652}, "bond_angles_degrees": [94.6, 99.0, 101.4, 109.1, 119.2, 129.1], "iao_charge": 1.76, "iao_charge_in_the_clean_stack": 1.76}, {"atom": "Hf50", "bonds_angstrom": {"O130": 1.987, "O111": 2.028, "O104": 2.117, "O135": 2.12, "O133": 2.19, "O255": 2.238}, "iao_charge": 1.63, "iao_charge_in_the_clean_stack": 1.61}], "distances_across_the_defect_angstrom": {"Si166–Hf50": 4.31}, "new_bonds_angstrom": {"Si166–O245": 1.63}, "largest_move_of_a_host_atom_angstrom": {"within 5 Å": 1.0, "beyond": 0.42}, "localised_orbitals": [{"eV": 5.43, "spin": "both", "filling": 0.0, "share_on_the_near_atoms": 0.51, "largest_shares": {"Hf50": 0.24, "Hf43": 0.12, "Hf41": 0.05}}], "included_correction_for_periodic_images_eV": 0.28}], "passivated_in_HSE06": [{"charge": "+4", "net_spin_moment_mu_B": 0, "atoms": [{"atom": "H268", "bonds_angstrom": {"O133": 0.988}, "iao_charge": 0.42}, {"atom": "H269", "bonds_angstrom": {"O145": 0.981}, "iao_charge": 0.41}, {"atom": "Si166", "bonds_angstrom": {"O260": 1.61, "O265": 1.631, "O245": 1.636, "O138": 1.654}, "bond_angles_degrees": [97.2, 97.9, 100.7, 111.7, 117.3, 127.5], "iao_charge": 1.75, "iao_charge_in_the_clean_stack": 1.76}, {"atom": "Hf50", "bonds_angstrom": {"O130": 1.943, "O111": 2.004, "O135": 2.115, "O104": 2.131, "O255": 2.26, "O133": 2.268}, "iao_charge": 1.64, "iao_charge_in_the_clean_stack": 1.61}, {"atom": "Hf43", "bonds_angstrom": {"O129": 1.962, "O93": 2.024, "O108": 2.087, "O111": 2.108, "O141": 2.247, "O253": 2.31}, "iao_charge": 1.61, "iao_charge_in_the_clean_stack": 1.63}, {"atom": "O133", "bonds_angstrom": {"H268": 0.988, "Si157": 1.648, "Hf50": 2.268}, "bond_angles_degrees": [99.8, 127.1, 133.1], "iao_charge": -0.8, "iao_charge_in_the_clean_stack": -0.87}], "distances_across_the_defect_angstrom": {"Si166–Hf50": 4.3}, "new_bonds_angstrom": {"O133–H268": 0.99, "O145–H269": 0.98, "Si166–O245": 1.64}, "broken_bonds_angstrom": {"Hf43–O133": 3.36}, "largest_move_of_a_host_atom_angstrom": {"within 5 Å": 1.02, "beyond": 0.32}, "included_correction_for_periodic_images_eV": 1.11}, {"charge": "+3", "net_spin_moment_mu_B": 1, "atoms": [{"atom": "H268", "bonds_angstrom": {"O133": 0.98}, "iao_charge": 0.41}, {"atom": "H269", "bonds_angstrom": {"O145": 0.981}, "iao_charge": 0.41}, {"atom": "Si166", "bonds_angstrom": {"O260": 1.613, "O265": 1.626, "O245": 1.643, "O138": 1.647}, "bond_angles_degrees": [97.9, 97.9, 101.3, 110.6, 116.5, 128.3], "iao_charge": 1.75, "iao_charge_in_the_clean_stack": 1.76}, {"atom": "Hf50", "bonds_angstrom": {"O130": 2.029, "O111": 2.039, "O135": 2.144, "O104": 2.162, "O255": 2.212, "O133": 2.301}, "iao_charge": 1.53, "iao_charge_in_the_clean_stack": 1.61}, {"atom": "Hf43", "bonds_angstrom": {"O93": 2.042, "O129": 2.065, "O111": 2.138, "O108": 2.147, "O141": 2.265, "O253": 2.371}, "iao_charge": 1.38, "iao_charge_in_the_clean_stack": 1.63}, {"atom": "Hf41", "bonds_angstrom": {"O130": 1.979, "O94": 2.042, "O265": 2.1, "O105": 2.134, "O116": 2.18, "O227": 2.244}, "iao_charge": 1.6, "iao_charge_in_the_clean_stack": 1.59}, {"atom": "O145", "bonds_angstrom": {"H269": 0.981, "Si152": 1.671, "Hf48": 2.233}, "bond_angles_degrees": [96.9, 120.5, 135.0], "iao_charge": -0.79, "iao_charge_in_the_clean_stack": -0.86}, {"atom": "O133", "bonds_angstrom": {"H268": 0.98, "Si157": 1.65, "Hf50": 2.301}, "bond_angles_degrees": [94.7, 127.6, 129.8], "iao_charge": -0.78, "iao_charge_in_the_clean_stack": -0.87}], "distances_across_the_defect_angstrom": {"Si166–Hf50": 4.36}, "new_bonds_angstrom": {"O133–H268": 0.98, "O145–H269": 0.98, "Si166–O245": 1.64}, "broken_bonds_angstrom": {"Hf41–O145": 2.86, "Hf43–O133": 3.54}, "largest_move_of_a_host_atom_angstrom": {"within 5 Å": 1.28, "beyond": 0.3}, "hirshfeld_spins": {"Hf43": 0.41, "Hf50": 0.25}, "hyperfine_couplings_MHz": [{"atom": "Hf43", "isotope": "Hf-177", "isotropic": 74.9, "principal_values": [55.5, 68.3, 100.8]}, {"atom": "Hf50", "isotope": "Hf-177", "isotropic": 53.4, "principal_values": [33.3, 43.8, 83.1]}, {"atom": "O253", "isotope": "O-17", "isotropic": -27.9, "principal_values": [-37.9, -23.1, -22.7]}, {"atom": "O133", "isotope": "O-17", "isotropic": -19.0, "principal_values": [-31.1, -13.0, -12.8]}], "localised_orbitals": [{"eV": 2.91, "spin": "up", "filling": 1.0, "share_on_the_near_atoms": 0.42, "largest_shares": {"Hf43": 0.34, "Hf50": 0.2, "O111": 0.09, "O253": 0.08}}, {"eV": 4.87, "spin": "down", "filling": 0.0, "share_on_the_near_atoms": 0.34, "largest_shares": {"Hf43": 0.15, "Hf50": 0.15, "Hf41": 0.06, "Hf47": 0.05}}, {"eV": 4.87, "spin": "up", "filling": 0.0, "share_on_the_near_atoms": 0.55, "largest_shares": {"Hf50": 0.27, "Hf41": 0.11, "Hf43": 0.07, "O130": 0.05}}, {"eV": 5.03, "spin": "down", "filling": 0.0, "share_on_the_near_atoms": 0.46, "largest_shares": {"Hf50": 0.2, "Hf41": 0.11, "Hf43": 0.07, "Hf49": 0.04}}], "included_correction_for_periodic_images_eV": 0.72}, {"charge": "+2", "net_spin_moment_mu_B": 0, "atoms": [{"atom": "H268", "bonds_angstrom": {"H269": 0.752}, "iao_charge": 0.04}, {"atom": "H269", "bonds_angstrom": {"H268": 0.752}, "iao_charge": 0.01}, {"atom": "Si166", "bonds_angstrom": {"O265": 1.613, "O260": 1.623, "O245": 1.632, "O138": 1.65}, "bond_angles_degrees": [94.8, 99.3, 102.0, 108.5, 119.1, 128.8], "iao_charge": 1.75, "iao_charge_in_the_clean_stack": 1.76}, {"atom": "Hf50", "bonds_angstrom": {"O130": 1.993, "O111": 2.038, "O135": 2.127, "O104": 2.129, "O133": 2.196, "O255": 2.242}, "iao_charge": 1.6, "iao_charge_in_the_clean_stack": 1.61}], "distances_across_the_defect_angstrom": {"Si166–Hf50": 4.32}, "new_bonds_angstrom": {"Si166–O245": 1.63, "H268–H269": 0.75}, "largest_move_of_a_host_atom_angstrom": {"within 5 Å": 1.03, "beyond": 0.41}, "included_correction_for_periodic_images_eV": 0.29, "near_atoms_angstrom": {"H269": [0.31, -0.93, 0.22], "H268": [0.52, -1.61, 0.0], "O260": [-1.17, 0.3, 1.41], "Si166": [-1.95, 0.91, 0.13], "O255": [1.0, 1.44, -1.4], "Hf50": [1.36, -0.64, -2.16], "O138": [-1.44, 2.05, -0.95], "O265": [-2.53, -0.09, -1.0], "Si157": [2.36, 1.59, -0.48], "O130": [-0.48, -1.24, -2.64], "O133": [2.9, 0.08, -0.78], "O194": [1.99, 2.16, 0.98], "Si160": [-1.23, 0.65], "O135": [2.28, -2.34, -1.27], "O196": [0.2, 1.27, 3.43], "O245": [-3.31, 1.65, 0.66], "O202": [-0.19, 3.48, 1.92], "Si184": [1.36, 3.58, 1.47], "O111": [2.56, 0.39, -3.44], "O256": [-2.41, 1.75, 3.13], "O104": [1.72, -1.97, -3.78], "Si155": [-3.32, 2.52, 2.04], "O197": [-2.74, 4.0, 1.75]}}, {"charge": "+1", "net_spin_moment_mu_B": 1, "atoms": [{"atom": "H268", "bonds_angstrom": {"H269": 0.751}, "iao_charge": 0.04}, {"atom": "H269", "bonds_angstrom": {"H268": 0.751}, "iao_charge": 0.01}, {"atom": "Si166", "bonds_angstrom": {"O265": 1.608, "O260": 1.629, "O245": 1.637, "O138": 1.642}, "bond_angles_degrees": [95.5, 99.2, 102.8, 107.3, 118.5, 129.5], "iao_charge": 1.75, "iao_charge_in_the_clean_stack": 1.76}, {"atom": "Hf50", "bonds_angstrom": {"O111": 2.049, "O130": 2.087, "O104": 2.151, "O133": 2.156, "O135": 2.169, "O255": 2.296}, "iao_charge": 1.43, "iao_charge_in_the_clean_stack": 1.61}, {"atom": "Hf43", "bonds_angstrom": {"O93": 2.078, "O129": 2.095, "O111": 2.162, "O253": 2.267, "O133": 2.281, "O141": 2.363, "O108": 2.381}, "iao_charge": 1.45, "iao_charge_in_the_clean_stack": 1.63}], "distances_across_the_defect_angstrom": {"Si166–Hf50": 4.37}, "new_bonds_angstrom": {"Si166–O245": 1.64, "H268–H269": 0.75}, "largest_move_of_a_host_atom_angstrom": {"within 5 Å": 1.01, "beyond": 0.39}, "hirshfeld_spins": {"Hf43": 0.35, "Hf50": 0.3}, "hyperfine_couplings_MHz": [{"atom": "Hf43", "isotope": "Hf-177", "isotropic": -27.1, "principal_values": [-39.2, -29.8, -12.2]}, {"atom": "O111", "isotope": "O-17", "isotropic": -2.7, "principal_values": [-16.9, 3.6, 5.2]}, {"atom": "Hf50", "isotope": "Hf-177", "isotropic": -6.7, "principal_values": [-14.9, -12.5, 7.3]}, {"atom": "O253", "isotope": "O-17", "isotropic": -2.5, "principal_values": [-9.5, 0.7, 1.2]}], "localised_orbitals": [{"eV": 4.07, "spin": "up", "filling": 1.0, "share_on_the_near_atoms": 0.36, "largest_shares": {"Hf43": 0.28, "Hf50": 0.24, "O111": 0.09, "O253": 0.06}}], "included_correction_for_periodic_images_eV": 0.11}, {"charge": "0", "net_spin_moment_mu_B": 0, "atoms": [{"atom": "H268", "bonds_angstrom": {"Si166": 1.525, "Hf50": 2.243}, "bond_angles_degrees": [129.6], "iao_charge": -0.22}, {"atom": "H269", "bonds_angstrom": {"Si166": 1.457}, "iao_charge": -0.14}, {"atom": "Si166", "bonds_angstrom": {"H269": 1.457, "H268": 1.525, "O265": 1.614, "O260": 1.641}, "bond_angles_degrees": [104.0, 105.4, 105.9, 109.0, 113.7, 118.1], "iao_charge": 1.31, "iao_charge_in_the_clean_stack": 1.76}, {"atom": "Hf50", "bonds_angstrom": {"O130": 1.995, "O111": 2.059, "O135": 2.135, "O104": 2.154, "O255": 2.195, "O133": 2.205, "H268": 2.243}, "iao_charge": 1.58, "iao_charge_in_the_clean_stack": 1.61}, {"atom": "O138", "bonds_angstrom": {"Hf47": 1.927, "Hf45": 1.944}, "bond_angles_degrees": [128.9], "iao_charge": -0.72, "iao_charge_in_the_clean_stack": -0.86}], "distances_across_the_defect_angstrom": {"Si166–Hf50": 3.42}, "new_bonds_angstrom": {"Hf50–H268": 2.24, "Si161–O249": 1.83, "Si166–H268": 1.52, "Si166–H269": 1.46}, "broken_bonds_angstrom": {"O138–Si166": 3.03}, "largest_move_of_a_host_atom_angstrom": {"within 5 Å": 1.17, "beyond": 0.5}, "included_correction_for_periodic_images_eV": 0.0}, {"charge": "−1", "net_spin_moment_mu_B": 1, "atoms": [{"atom": "H268", "bonds_angstrom": {"Si166": 1.516, "Hf50": 2.278}, "bond_angles_degrees": [128.8], "iao_charge": -0.21}, {"atom": "H269", "bonds_angstrom": {"Si166": 1.458}, "iao_charge": -0.15}, {"atom": "Si166", "bonds_angstrom": {"H269": 1.458, "H268": 1.516, "O265": 1.609, "O260": 1.649}, "bond_angles_degrees": [104.2, 105.1, 106.6, 109.9, 114.0, 116.6], "iao_charge": 1.3, "iao_charge_in_the_clean_stack": 1.76}, {"atom": "Hf50", "bonds_angstrom": {"O111": 2.072, "O130": 2.078, "O133": 2.156, "O104": 2.18, "O135": 2.182, "O255": 2.263, "H268": 2.278}, "iao_charge": 1.4, "iao_charge_in_the_clean_stack": 1.61}, {"atom": "Hf43", "bonds_angstrom": {"O129": 2.068, "O93": 2.093, "O111": 2.167, "O253": 2.237, "O133": 2.254, "O141": 2.351, "O108": 2.365}, "iao_charge": 1.44, "iao_charge_in_the_clean_stack": 1.63}, {"atom": "O138", "bonds_angstrom": {"Hf47": 1.933, "Hf45": 1.944}, "bond_angles_degrees": [128.5], "iao_charge": -0.73, "iao_charge_in_the_clean_stack": -0.86}], "distances_across_the_defect_angstrom": {"Si166–Hf50": 3.44}, "new_bonds_angstrom": {"Hf50–H268": 2.28, "Si161–O249": 1.84, "Si166–H268": 1.52, "Si166–H269": 1.46}, "broken_bonds_angstrom": {"O138–Si166": 3.04}, "largest_move_of_a_host_atom_angstrom": {"within 5 Å": 1.17, "beyond": 0.46}, "hirshfeld_spins": {"Hf43": 0.32, "Hf50": 0.32, "O111": 0.05}, "hyperfine_couplings_MHz": [{"atom": "Hf43", "isotope": "Hf-177", "isotropic": -32.1, "principal_values": [-42.5, -34.8, -18.9]}, {"atom": "Hf50", "isotope": "Hf-177", "isotropic": -19.1, "principal_values": [-28.1, -23.9, -5.2]}, {"atom": "O111", "isotope": "O-17", "isotropic": -3.2, "principal_values": [-17.2, 3.1, 4.5]}, {"atom": "O104", "isotope": "O-17", "isotropic": -2.8, "principal_values": [-10.0, 0.5, 1.1]}], "localised_orbitals": [{"eV": 0.77, "spin": "up", "filling": 1.0, "share_on_the_near_atoms": 0.56, "largest_shares": {"O138": 0.42, "O249": 0.09, "O117": 0.09}}, {"eV": 0.77, "spin": "down", "filling": 1.0, "share_on_the_near_atoms": 0.56, "largest_shares": {"O138": 0.42, "O249": 0.09, "O117": 0.09}}, {"eV": 4.8, "spin": "up", "filling": 1.0, "share_on_the_near_atoms": 0.38, "largest_shares": {"Hf43": 0.26, "Hf50": 0.25, "O111": 0.09, "O253": 0.05}}], "included_correction_for_periodic_images_eV": 0.04}, {"charge": "−2", "net_spin_moment_mu_B": 0, "atoms": [{"atom": "H268", "bonds_angstrom": {"Si166": 1.503}, "iao_charge": -0.18}, {"atom": "H269", "bonds_angstrom": {"Si166": 1.487}, "iao_charge": -0.16}, {"atom": "Si166", "bonds_angstrom": {"H269": 1.487, "H268": 1.503, "O260": 1.713, "Hf50": 2.91}, "bond_angles_degrees": [98.8, 99.5, 101.9, 105.0, 107.5, 140.2], "iao_charge": 0.45, "iao_charge_in_the_clean_stack": 1.76}, {"atom": "Hf50", "bonds_angstrom": {"O130": 1.991, "O135": 2.132, "O255": 2.191, "O111": 2.215, "O133": 2.252, "O104": 2.277, "Si166": 2.91}, "iao_charge": 1.47, "iao_charge_in_the_clean_stack": 1.61}, {"atom": "Hf47", "bonds_angstrom": {"O138": 1.927, "O265": 1.956, "O245": 1.965, "O241": 2.047, "O129": 2.44}, "iao_charge": 1.6, "iao_charge_in_the_clean_stack": 1.64}, {"atom": "O105", "bonds_angstrom": {"Hf37": 2.021, "Hf31": 2.059, "Hf41": 2.145}, "bond_angles_degrees": [108.1, 112.0, 139.9], "iao_charge": -0.74, "iao_charge_in_the_clean_stack": -0.79}, {"atom": "O117", "bonds_angstrom": {"Hf31": 2.113, "Hf36": 2.127, "Hf45": 2.149}, "bond_angles_degrees": [106.1, 107.1, 108.5], "iao_charge": -0.8, "iao_charge_in_the_clean_stack": -0.84}, {"atom": "O138", "bonds_angstrom": {"Hf47": 1.927, "Hf45": 1.939}, "bond_angles_degrees": [128.4], "iao_charge": -0.71, "iao_charge_in_the_clean_stack": -0.86}], "distances_across_the_defect_angstrom": {"Si166–Hf50": 2.91}, "new_bonds_angstrom": {"O133–Si171": 1.98, "Si161–O249": 1.79, "Si166–H268": 1.5, "Si166–H269": 1.49}, "broken_bonds_angstrom": {"Hf47–O105": 3.39, "Hf47–O117": 2.83, "O138–Si166": 3.81, "Si166–O265": 2.98}, "largest_move_of_a_host_atom_angstrom": {"within 5 Å": 1.68, "beyond": 0.7}, "localised_orbitals": [{"eV": 1.22, "spin": "both", "filling": 1.0, "share_on_the_near_atoms": 0.72, "largest_shares": {"O265": 0.19, "O138": 0.18, "H269": 0.11, "O249": 0.08}}, {"eV": 1.34, "spin": "both", "filling": 1.0, "share_on_the_near_atoms": 0.76, "largest_shares": {"O138": 0.23, "H269": 0.14, "H268": 0.14, "O260": 0.09}}, {"eV": 3.24, "spin": "both", "filling": 1.0, "share_on_the_near_atoms": 0.95, "largest_shares": {"Si166": 0.41, "Hf50": 0.15, "H269": 0.11, "H268": 0.1}}], "included_correction_for_periodic_images_eV": 0.26}], "hydrogen's_vibrations_in_r²SCAN": {"charge": "+2", "stretches_with_only_that_bond's_atoms_moving_per_cm": [{"bond": "H268–H269", "length_angstrom": 0.75, "with_H": {"harmonic": 4287, "anharmonic_fundamental": 4049}, "with_D": {"harmonic": 3033, "anharmonic_fundamental": 2912}}], "harmonic_modes_of_its_H_with_all_other_atoms_held_per_cm": [190, 238, 329, 531, 674, 4290], "their_zero_point_energy_eV": {"H": 0.388, "D": 0.274}}, "higher_forms_with_the_passivant": {"charge +4": {"HSE06": [{"eV_higher": 0.04, "net_spin_moment_mu_B": 0, "new_bonds_angstrom": {"O133–H268": 0.99, "Si166–O245": 1.61, "O265–H269": 0.98}, "broken_bonds_angstrom": {"Hf43–O133": 3.37, "Hf47–O245": 2.87}}], "r²SCAN": [{"eV_higher": 0.04, "net_spin_moment_mu_B": 0, "new_bonds_angstrom": {"O133–H268": 0.99, "Si166–O245": 1.62, "O265–H269": 0.99}, "broken_bonds_angstrom": {"Hf43–O133": 3.37, "Hf47–O245": 2.84}}, {"eV_higher": 0.56, "net_spin_moment_mu_B": 0, "new_bonds_angstrom": {"O130–H268": 0.98, "O133–H269": 1.0, "Si166–O245": 1.62}, "broken_bonds_angstrom": {"Hf40–O130": 3.15, "Hf43–O133": 3.33}}, {"eV_higher": 0.78, "net_spin_moment_mu_B": 0, "new_bonds_angstrom": {"O135–H269": 0.98, "Si166–O245": 1.61, "O265–H268": 0.99}, "broken_bonds_angstrom": {"Hf47–O245": 2.87}}]}, "charge +3": {"HSE06": [{"eV_higher": 0.27, "net_spin_moment_mu_B": 1, "new_bonds_angstrom": {"Si166–O245": 1.63, "O265–H268": 0.96}, "broken_bonds_angstrom": {"Hf47–O245": 3.01, "Hf47–O265": 3.61}}], "r²SCAN": [{"eV_higher": 0.17, "net_spin_moment_mu_B": 1, "new_bonds_angstrom": {"Hf50–H269": 2.39, "Si166–O245": 1.63, "O265–H268": 0.97}, "broken_bonds_angstrom": {"Hf47–O245": 2.92, "Hf47–O265": 3.55}}]}, "charge +2": {"r²SCAN": [{"eV_higher": 2.39, "net_spin_moment_mu_B": 0, "new_bonds_angstrom": {"Hf45–H268": 2.22, "O124–H268": 1.01, "O265–H269": 0.97}}, {"eV_higher": 2.47, "net_spin_moment_mu_B": 0, "new_bonds_angstrom": {"O133–H269": 0.99, "O138–H268": 0.97}, "broken_bonds_angstrom": {"Hf43–O133": 3.06}}, {"eV_higher": 2.7, "net_spin_moment_mu_B": 0, "new_bonds_angstrom": {"Hf40–H269": 2.34, "O130–H269": 0.99, "O265–H268": 0.97}, "broken_bonds_angstrom": {"Hf47–O265": 3.03}}, {"eV_higher": 2.9, "net_spin_moment_mu_B": 0, "new_bonds_angstrom": {"Hf40–H268": 2.29, "O130–H268": 0.99, "O138–H269": 0.97}}, {"eV_higher": 4.41, "net_spin_moment_mu_B": 2, "new_bonds_angstrom": {"O133–H268": 0.98, "O145–H269": 0.99, "Si166–O245": 1.65}, "broken_bonds_angstrom": {"Hf41–O145": 2.94, "Hf43–O133": 3.46}}]}, "charge +1": {"r²SCAN": [{"eV_higher": 0.2, "net_spin_moment_mu_B": 1, "new_bonds_angstrom": {"Hf50–H268": 2.02, "Si166–O245": 1.7, "H268–H269": 0.88}}, {"eV_higher": 2.21, "net_spin_moment_mu_B": 1, "new_bonds_angstrom": {"O130–H268": 0.97, "O138–H269": 0.97}}, {"eV_higher": 2.37, "net_spin_moment_mu_B": 1, "new_bonds_angstrom": {"Hf45–H269": 2.2, "O124–H269": 1.01, "O265–H268": 0.97}, "broken_bonds_angstrom": {"Hf47–O265": 3.12}}, {"eV_higher": 2.48, "net_spin_moment_mu_B": 1, "new_bonds_angstrom": {"O133–H269": 0.99, "O138–H268": 0.97}}, {"eV_higher": 3.14, "net_spin_moment_mu_B": 1, "new_bonds_angstrom": {"Hf45–H268": 2.23, "O124–H268": 1.01, "O130–H269": 0.97}}]}, "charge 0": {"r²SCAN": [{"eV_higher": 0.27, "net_spin_moment_mu_B": 0, "new_bonds_angstrom": {"Hf50–H268": 2.04, "Si166–O245": 1.98, "Si166–H268": 1.7, "Si166–H269": 1.48}}, {"eV_higher": 0.74, "net_spin_moment_mu_B": 0, "new_bonds_angstrom": {"Hf50–H268": 1.8, "Hf50–H269": 2.01, "Si166–O245": 1.76, "Si166–H269": 1.55}}, {"eV_higher": 0.93, "net_spin_moment_mu_B": 0, "new_bonds_angstrom": {"Hf41–H269": 2.12, "Hf50–H268": 1.83, "Si166–O245": 1.71, "Si166–H269": 1.58}}, {"eV_higher": 2.23, "net_spin_moment_mu_B": 0, "new_bonds_angstrom": {"Si166–O245": 1.65, "H268–H269": 0.75}}, {"eV_higher": 3.43, "net_spin_moment_mu_B": 0, "new_bonds_angstrom": {"Hf50–H269": 2.13, "Si166–H269": 1.5, "O255–H268": 0.97}, "broken_bonds_angstrom": {"Hf50–O255": 3.31}}, {"eV_higher": 4.63, "net_spin_moment_mu_B": 0, "new_bonds_angstrom": {"O130–H268": 0.97, "O133–H269": 0.97}, "broken_bonds_angstrom": {"Hf43–O133": 3.82}}, {"eV_higher": 4.98, "net_spin_moment_mu_B": 0, "new_bonds_angstrom": {"O133–H268": 1.0, "O138–H269": 0.97}}]}, "charge −1": {"r²SCAN": [{"eV_higher": 1.32, "net_spin_moment_mu_B": 1, "new_bonds_angstrom": {"Hf2–O230": 2.65, "O133–Si171": 1.95, "Si161–O249": 1.79, "Si166–H268": 1.47, "Si166–H269": 1.47}, "broken_bonds_angstrom": {"Hf47–O105": 3.26, "O138–Si166": 3.86, "Si166–O265": 2.92}}]}, "charge −2": {"HSE06": [{"eV_higher": 0.36, "net_spin_moment_mu_B": 0, "new_bonds_angstrom": {"Hf50–H268": 2.36, "Si161–O249": 1.83, "Si166–H268": 1.51, "Si166–H269": 1.46}, "broken_bonds_angstrom": {"Hf47–O265": 2.83, "O138–Si166": 3.07}}], "r²SCAN": [{"eV_higher": 0.29, "net_spin_moment_mu_B": 0, "new_bonds_angstrom": {"Hf50–H268": 2.34, "Si161–O249": 1.84, "Si166–H268": 1.51, "Si166–H269": 1.46}, "broken_bonds_angstrom": {"O138–Si166": 3.06}}]}}, "run_times": ["r²SCAN relaxation in our DFT code, 48 runs (266 to 268 atoms): 128 to 1,798 s each on 16 vCPUs (AMD EPYC, Intel Xeon).", "search of the defect's forms with the learned potential PET-MAD, 7 runs (266 to 268 atoms): 242 to 589 s each on 16 vCPUs (AMD EPYC, Intel Xeon).", "r²SCAN single point with a search for lower states in our DFT code, 10 runs (266 to 268 atoms): 174 to 763 s each on 32 vCPUs (AMD EPYC, Intel Xeon).", "r²SCAN rough single points on the proposed forms in our DFT code, 15 runs (266 to 268 atoms): 70 to 399 s each on 16 vCPUs (AMD EPYC, AMD EPYC 9755, Intel Xeon).", "relaxations with a learned potential, and not DFT, 34 runs (266 to 268 atoms): 4 to 37 s each on one shared H100.", "HSE06 relaxation in our DFT code, 9 runs (266 to 267 atoms): 391 to 1,866 s each on 32 vCPUs (AMD EPYC, Intel Xeon).", "HSE06 single point with a search for lower states in our DFT code, 2 runs (267 to 268 atoms): 55 to 61 s each on one H200.", "HSE06 single point with a search for lower states in our DFT code, 5 runs (266 atoms): 1,911 to 4,863 s each on 32 vCPUs (AMD EPYC, AMD EPYC 9755, Intel Xeon).", "r²SCAN relaxation in our DFT code, 67 runs (267 to 268 atoms): 11 to 72 s each on one H100.", "r²SCAN single point with a search for lower states in our DFT code, 12 runs (268 atoms): 18 to 34 s each on one H100.", "HSE06 relaxation in our DFT code, 11 runs (268 atoms): 23 to 56 s each on one H100.", "HSE06 single point with a search for lower states in our DFT code, 10 runs (268 atoms): 62 to 87 s each on one H100.", "HISS single point with a search for lower states in our DFT code, 5 runs (266 atoms): 1,480 to 3,909 s each on 32 vCPUs (AMD EPYC, AMD EPYC 9755, Intel Xeon).", "HISS single point with a search for lower states in our DFT code (267 atoms): 89 s on one H200.", "TASK single point with a search for lower states in our DFT code, 5 runs (266 atoms): 205 to 548 s each on 32 vCPUs (AMD EPYC, AMD EPYC 9755, Intel Xeon).", "TASK single point with a search for lower states in our DFT code (267 atoms): 20 s on one H200.", "HISS single point with a search for lower states in our DFT code, 7 runs (268 atoms): 80 to 105 s each on one H100.", "TASK single point with a search for lower states in our DFT code, 7 runs (268 atoms): 19 to 30 s each on one H100.", "r²SCAN displacements of hydrogen in our DFT code (268 atoms): 1,440 s on 16 vCPUs (Intel Xeon 6975P-C).", "HSE06 relaxation in our DFT code, 2 runs (268 atoms): 20 to 45 s each on one H200."]}